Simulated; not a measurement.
{"formula": "Mg2AsPO7", "space_group": "Cm", "property": "phonon spectrum", "method": {"name": "harmonic phonons by finite displacements in r²SCAN", "program": "Our DFT code for the forces and phonopy 4.13 for the interpolation, with our own scripts for the force constants and sums", "known_error": "In our tests of r²SCAN, 11 of 136 crystals with a measured structure had an imaginary mode, and in 7 crystals whose lowest mode was at 20i to 73i cm⁻¹, VASP's lay within 9 cm⁻¹ of it."}, "notes": ["The force constants are from frozen waves at 6 distinct wavevectors, on a superlattice that is at least 9 Å across.", "The LO–TO splitting is from Born charges and ε∞ found by perturbation theory in our DFT code with r²SCAN.", "The optical frequencies at Γ are without the shift of the longitudinal modes.", "The zone's boundary is listed only where a wave doubles the cell.", "The dispersion's lines are in the reciprocal axes of the conventional cell, and run from Γ up to the wave that doubles the primitive cell. A point with * is interpolated, which is least sure for the lowest branches, and can make a real mode imaginary. At ζ = 0 the longitudinal modes have their shift for that direction. On a superlattice under 10 Å across, a low mode with * can be off by half or more, as one was in our test of HfVGe. Here the interpolation may well make the lowest modes too soft.", "A negative frequency is an imaginary one.", "Wavevectors q are in the reciprocal axes of the conventional cell. After ≡ comes the shortest equivalent one.", "The remaining notes are on the crystal's structure and ground state.", "The gap in r²SCAN is typically 20 to 30% too narrow, by our tests."], "caution": "Some of these results are doubtful; see the notes after them.", "values": {"has_imaginary_modes": true, "most_imaginary_frequency_cm-1": -32, "most_imaginary_at": "q = (1/2, 1/2, 1/2)", "highest_frequency_cm-1": 1162, "optical_frequencies_at_gamma_cm-1": [-23, 137, 179, 211, 220, 235, 237, 247, 269, 338, 339, 344, 368, 374, 389, 413, 438, 463, 479, 488, 538, 563, 646, 851, 883, 897, 985, 1051, 1080, 1094], "highest_longitudinal_frequency_at_gamma_cm-1": 1162, "frequencies_at_zone_boundary_cm-1": {"q = (1/2, 1/2, 1/2)": [-32, 89, 129, 156, 162, 189, 203, 212, 224, 256, 262, 286, 288, 332, 338, 358, 378, 399, 418, 421, 469, 479, 529, 552, 568, 654, 848, 886, 912, 997, 1079, 1099, 1112], "q = (1/2, 1/2, 0)": [36, 94, 105, 131, 155, 173, 188, 206, 216, 265, 284, 291, 313, 325, 347, 354, 380, 396, 417, 447, 453, 506, 532, 534, 580, 650, 853, 892, 918, 998, 1068, 1086, 1146], "q = (1, 0, 1/2) ≡ (0, 1, 1/2)": [36, 101, 130, 132, 157, 178, 187, 200, 201, 223, 260, 279, 327, 334, 342, 376, 377, 389, 394, 443, 445, 488, 491, 556, 571, 668, 855, 896, 909, 986, 1056, 1098, 1112], "q = (0, 0, 1/2)": [58, 112, 132, 148, 165, 182, 187, 223, 237, 251, 289, 291, 303, 316, 328, 348, 370, 400, 407, 441, 459, 481, 511, 554, 560, 656, 873, 884, 915, 980, 1058, 1088, 1143], "q = (1, 0, 0) ≡ (0, 1, 0)": [87, 117, 131, 160, 163, 170, 196, 236, 236, 245, 268, 286, 293, 311, 339, 366, 374, 392, 397, 443, 446, 495, 501, 537, 585, 661, 870, 893, 899, 987, 1055, 1096, 1132]}, "dispersion_cm-1": {"(ζ, 0, 0)": {"ζ = 0": [-23, 0, 0, 0, 137, 179, 217, 220, 237, 243, 247, 288, 339, 341, 368, 373, 375, 407, 413, 443, 463, 488, 536, 563, 575, 660, 858, 883, 915, 1003, 1075, 1094, 1140], "ζ = 1/2*": [68, 72, 119, 123, 145, 173, 186, 212, 214, 244, 273, 292, 322, 338, 355, 356, 384, 395, 421, 447, 448, 499, 532, 537, 578, 660, 859, 889, 910, 1001, 1067, 1114, 1126], "ζ = 1": [87, 117, 131, 160, 163, 170, 196, 236, 236, 245, 268, 286, 293, 311, 339, 366, 374, 392, 397, 443, 446, 495, 501, 537, 585, 661, 870, 893, 899, 987, 1055, 1096, 1132]}, "(0, ζ, 0)": {"ζ = 0": [0, 0, 0, 30, 137, 179, 211, 223, 235, 242, 249, 269, 338, 344, 358, 374, 384, 389, 414, 438, 477, 479, 515, 538, 580, 646, 851, 897, 931, 985, 1051, 1080, 1158], "ζ = 1/2*": [45, 68, 96, 136, 143, 180, 199, 224, 234, 257, 264, 270, 305, 332, 357, 361, 375, 380, 427, 432, 465, 486, 510, 535, 584, 654, 857, 896, 916, 987, 1053, 1087, 1147], "ζ = 1": [87, 117, 131, 160, 163, 170, 196, 236, 236, 245, 268, 286, 293, 311, 339, 366, 374, 392, 397, 443, 446, 495, 501, 537, 585, 661, 870, 893, 899, 987, 1055, 1096, 1132]}, "(0, 0, ζ)": {"ζ = 0": [-23, 0, 0, 0, 143, 179, 217, 220, 237, 240, 247, 295, 339, 341, 368, 372, 387, 413, 427, 446, 463, 482, 488, 541, 563, 647, 854, 883, 936, 986, 1056, 1094, 1146], "ζ = 1/24*": [-24, 12, 16, 24, 143, 178, 217, 220, 237, 240, 248, 295, 338, 340, 369, 371, 387, 413, 427, 446, 463, 482, 489, 542, 563, 647, 854, 883, 936, 986, 1056, 1094, 1146], "ζ = 1/4*": [25, 69, 93, 124, 153, 165, 208, 211, 241, 245, 267, 292, 312, 331, 359, 367, 385, 402, 412, 440, 461, 483, 501, 548, 561, 652, 862, 883, 926, 984, 1057, 1091, 1145], "ζ = 1/2": [58, 112, 132, 148, 165, 182, 187, 223, 237, 251, 289, 291, 303, 316, 328, 348, 370, 400, 407, 441, 459, 481, 511, 554, 560, 656, 873, 884, 915, 980, 1058, 1088, 1143]}}, "density_of_states": {"bin_width_cm-1": 100, "percent_of_modes": [6, 15, 16, 17, 12, 9, 3, 0, 6, 6, 6, 4], "percent_imaginary": 0.6}, "mean_frequency_cm-1": null, "zero_point_energy_meV_per_atom": null, "vibrational_entropy_J_per_K_mol_atoms": null, "isochoric_heat_capacity_J_per_K_mol_atoms": null}, "structure": {"cell": {"a": 6.47, "b": 8.403, "c": 4.658, "beta": 103.44}, "sites": [["Mg", "4b", 0, 0.1895, 0], ["As", "2a", 0.2641, 0, 0.6014], ["P", "2a", 0.7204, 0, 0.4131], ["O", "2a", 0.1172, 0, 0.2572], ["O", "2a", 0.5204, 0, 0.5487], ["O", "2a", 0.8999, 0, 0.6963], ["O", "4b", 0.2201, 0.35, 0.2286], ["O", "4b", 0.2612, 0.1672, 0.7937]], "relaxed_in": "r²SCAN", "starting_structure": "a calculated one from the Open Quantum Materials Database"}, "ground_state": {"method": "r²SCAN", "program": "our DFT code", "energy_above_hull_meV_per_atom": 7, "magnetic_order": "none"}, "notes_on_the_results": {"notes": ["There are imaginary modes at 2 of the 6 wavevectors that were calculated. The lowest calculated mode is 32i cm⁻¹ at q = (1/2, 1/2, 1/2). It has 76% of its kinetic energy on O and 12% on As. O moves furthest. So the crystal would distort at 0 K, unless zero-point motion prevents it. Heat can make such a structure stable, which harmonic phonons can't show. The interpolation between the waves goes down to 51i cm⁻¹, which may be its own error.", "The sums over the modes don't count as values, since they need every mode to be real. With every imaginary mode, which is 0.6% of all, taken as a real one of the same size, the sums over the zone give a mean frequency of 464 cm⁻¹, a zero-point energy of 86.2 meV per atom, and at 298 K an entropy of 16.7 and a heat capacity of 16.8 J/(K·mol of atoms). The lowest gap in the spectrum runs from 585 to 646 cm⁻¹."]}, "run_times": {"this_property": ["Our DFT code, r²SCAN single point, 162 runs: from 11 s (11 atoms, 96 k-points) to 27 s (22 atoms, 48 k-points) on 4 vCPUs (AMD EPYC), summing to 52 min.", "Our DFT code, r²SCAN DFPT permittivity and Born charges with their ground state (11 atoms, 80 k-points, further k-points of its own for the field's response): 12 s on 16 vCPUs (AMD EPYC).", "phonopy, phonon spectrum and thermal properties from given force constants (11 atoms): 4 s on 4 vCPUs (AMD EPYC).", "phonopy, phonon density of states from given force constants (11 atoms): 2 s on 4 vCPUs (AMD EPYC).", "phonopy, phonon dispersion from given force constants (11 atoms): 2 s on 4 vCPUs (AMD EPYC).", "Together these used 3.5 vCPU-hours."]}}